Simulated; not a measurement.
{"property": "XPS core-level shifts at a defect", "host": "bulk 2H-WS₂", "formula": "WS2", "space_group": "P6_3/mmc", "defect": "N on a site of S next to N on a site of S", "symbol": "N_S–N_S(0)", "charge": 0, "series": ["Core-level shifts of N in bulk 2H-WS₂", "Core-level shifts of the host's atoms around a guest on a site of S next to N on a site of S in bulk 2H-WS₂"], "method": "Every value is calculated by DFT, and not measured, in the plane-wave PAW program VASP 6.6.1. The cell has 120 sites, on the measured lattice (Schutte et al., Journal of Solid State Chemistry, 1987, doi:10.1016/0022-4596(87)90057-0), with one mean-value k-point, a cutoff of 410 eV and the PAW files N, S_GW and W_sv. The start is the lowest state of this charge in an earlier search of many sites, shapes and spins, in r²SCAN and HSE06. Its relaxation is in the meta-GGA r²SCAN, as a closed shell. That state's bonds, charges and core levels are used to choose at most three atoms, within 5.5 Å of the defect. On that structure, r²SCAN, the screened hybrid HSE06 and the GGA PBEsol give each one's binding energy as the difference of two total energies (ΔSCF), without and with a whole core hole. Its electron leaves the cell, the valence electrons relax, and the atoms and the other core electrons are held. The hole has no spin, and there is no spin–orbit coupling. Such an energy holds a constant of the PAW file, so only its shift is given, from a reference in the same supercell. Our own code aligns each cell with the perfect one by its far atoms' core levels, and takes out the potential of a charged defect's images, as Kumagai and Oba's point charges (Phys. Rev. B 89, 195205) in the crystal's calculated static permittivity. Bader charges are from critic2, with the smooth valence density summed in the whole density's basins, so they can differ from all-electron ones. The warm-ups start from neutral atoms' density, which in a charged cell draws a harmless warning from VASP's mixer (BRMIX).", "definitions": "A positive shift is to a higher binding energy. It's that between two peaks of one sample, with one Fermi level, in the limit of few defects. A defect that moves the Fermi level also moves all the peaks together, which isn't counted. A charged defect's own potential is counted, with no screening by free carriers or by a nearby defect of the other sign. The initial-state part is from the Kohn–Sham core level in the ground state, and the screening part is the rest, which is negative where the electrons screen the hole better than at the reference. The final state is the one that an SCF with a closed shell reached, and there are no satellites, widths or intensities. Few atoms lie beside a dilute defect, so a shift doesn't show that its peak could be seen. A small v is a vacancy.", "lab_check": "This method missed its lab check, whose mark was a mean miss of 25%. On 36 shifts of a host's atom with one or two known bonds changed, r²SCAN's mean miss was 0.63 eV, or 56% of the measured shifts' mean size (59% in HSE06 and 52% in PBEsol). Of the 34 that were measured at 0.3 eV or more, it gave 33 the right sign and 1 almost no shift, but it gave the smaller shift of Si–H in silicon the wrong sign. All are lines of O, C, Si, Ge or As, so no metal's line was checked, and none was measured at a lone defect in a bulk crystal. They are of the same bond at a surface, at an interface or in a film, where its strain, screening and charge differ. Our shift was too large in 13 of the 14 where our defect was charged (mostly O–H), and too small in 15 of the 22 where it was neutral. On 6 shifts between two forms of a guest, mostly in heavily doped or implanted samples, r²SCAN's mean miss was 2.55 eV (89%), with every sign right. Most of that miss is from two shifts in SiO₂ between forms of opposite charge, which it made about 2.5 times too large.", "known_error": "In our tests in r²SCAN, a cell about twice as large moved 35 shifts at 16 charged defects by a mean 0.02 eV (1.5% of their mean size) and at most 0.08, and 12 shifts at 6 neutral ones by a mean 0.04 eV (6%) and at most 0.15, at a deep defect in silicon. A cutoff of 600 eV with harder PAW files for the light elements moved 20 shifts by a mean 0.01 eV (0.7%). Like atoms' core levels in the perfect cells differ by up to 0.04 eV, and mostly by under 0.01, so a shift of under 0.1 eV means little. Searching 61 defects again, with three times the random moves, found a lower state at 7 of their 183 stable charges (4%).", "notes": ["In our tests on a few gas molecules, the frozen core of this PAW file for S made S 2p shifts about 6% larger than all-electron ΔSCF's in PySCF."], "lines": [{"line": "N 1s", "atom": "N1", "which": "the defect's own N", "neighbours_in_r²SCAN": "3 W at 2.01 to 2.02 Å", "Bader_charge_in_r²SCAN_e": -1.21, "against": "the line of N_S(-1) in the same crystal", "shift_eV": {"r²SCAN": 0.54, "HSE06": 0.62, "PBEsol": 0.52}, "agreement_between_methods": "The three methods agree on the sign. They span 0.10 eV, or 18% of their mean size.", "parts_in_r²SCAN_eV": {"initial_state": 0.78, "screening": -0.24}, "alignment_and_images_included_in_r²SCAN_eV": 0.19, "reference_sites_in_r²SCAN": [{"neighbours": "3 W at 2.03 Å", "Bader_charge_e": -1.23}]}, {"line": "W 4f", "atom": "W3", "which": "the W whose bonds the defect changes most, or one of several such, which is on or near a site of its own, 2.0 Å from the nearest part of the defect", "neighbours_in_r²SCAN": "2 N at 2.01 Å and 4 S at 2.42 to 2.45 Å", "Bader_charge_in_r²SCAN_e": 1.7, "against": "the line of W in the perfect crystal", "shift_eV": {"r²SCAN": 0.11, "HSE06": 0.19, "PBEsol": 0.08}, "agreement_between_methods": "The three methods don't settle the sign, as at least one is within 0.1 eV of zero. They span 0.11 eV, or 87% of their mean size.", "parts_in_r²SCAN_eV": {"initial_state": 0.12, "screening": -0.01}, "alignment_and_images_included_in_r²SCAN_eV": -0.16, "reference_sites_in_r²SCAN": [{"neighbours": "6 S at 2.40 Å", "Bader_charge_e": 1.38}]}, {"line": "S 2p", "atom": "S9", "which": "of the S at and around the defect, the one with the largest initial-state shift, which is on or near a site of its own, 2.7 Å from the nearest part of the defect", "neighbours_in_r²SCAN": "3 W at 2.42 to 2.45 Å and 1 N at 2.71 Å", "Bader_charge_in_r²SCAN_e": -0.67, "against": "the line of S in the perfect crystal", "shift_eV": {"r²SCAN": -0.34, "HSE06": -0.3, "PBEsol": -0.31}, "agreement_between_methods": "The three methods agree on the sign. They span 0.04 eV, or 13% of their mean size.", "parts_in_r²SCAN_eV": {"initial_state": -0.25, "screening": -0.09}, "alignment_and_images_included_in_r²SCAN_eV": -0.16, "reference_sites_in_r²SCAN": [{"neighbours": "3 W at 2.40 Å", "Bader_charge_e": -0.69}]}], "structure_in_r²SCAN": {"shape": "One N lies 0.57 Å from a 3-fold site of S, with 3 W at 2.01 to 2.02 Å. One N lies 0.56 Å from a 3-fold site of S, with 3 W at 2.01 to 2.02 Å. Those two atoms are 3.06 Å apart.", "largest_force_eV_per_Å": 0.02, "triplet_above_the_closed_shell_at_this_structure_and_k_point_eV": 0.5, "nearest_and_most_shifted_atoms": {"columns": "atom, x, y and z (Å from the defect's middle), Bader charge (e), and initial-state shift (eV; N 1s, S 2p and W 4f) from its own site in the perfect crystal, or for one of the defect's own atoms from its reference", "rows": ["N1 -1.532 -0.001 -0.001 -1.21 +0.78", "N2 1.532 0.001 0.001 -1.20 +0.79", "W3 -0.001 -0.804 -1.024 +1.70 +0.12", "W4 3.060 -0.849 -1.006 +1.54 +0.03", "W5 -3.061 -0.850 -1.011 +1.54 +0.03", "W6 -1.577 1.742 -1.026 +1.53 -0.07", "W7 1.575 1.744 -1.025 +1.53 -0.06", "S8 1.576 0.010 -2.712 -0.67 -0.24", "S9 -1.574 0.010 -2.714 -0.67 -0.25", "S10 -0.002 2.633 0.569 -0.70 -0.24", "S11 0.000 -2.644 0.566 -0.68 -0.09", "S12 -3.113 -2.671 0.580 -0.69 -0.09", "S13 3.112 -2.674 0.586 -0.70 -0.09", "S14 -3.119 2.688 0.574 -0.69 -0.12", "S15 3.119 2.695 0.575 -0.69 -0.11", "S16 4.672 0.011 0.574 -0.69 -0.08", "S17 -0.001 2.734 -2.548 -0.70 -0.12", "S18 -3.154 2.739 -2.549 -0.70 -0.11"]}, "references": {"N_S(-1)": "One N lies 0.53 Å from a 3-fold site of S, with 3 W at 2.03 Å."}, "primitive_cell_Å": ["3.1530 0.0000 0.0000", "-1.5765 2.7306 0.0000", "0.0000 0.0000 12.3230"], "supercell_matrix": [[0, -4, 0], [1, 0, 1], [-5, -3, 0]], "nearest_image_Å": 12.6}, "run_times": ["r²SCAN relaxation in VASP, with core levels and a triplet's single point, 2 runs (120 atoms): 828 to 993 s each on 16 vCPUs (AMD EPYC).", "r²SCAN relaxation of the perfect cell in VASP, with core levels (120 atoms): 314 s on 16 vCPUs (AMD EPYC).", "r²SCAN single point in VASP, and its Bader charges in critic2, 3 runs (120 atoms): 170 to 293 s each on 16 vCPUs (AMD EPYC).", "r²SCAN single points without a core hole and with each, in VASP, from a semilocal warm-up, 4 runs (120 atoms): 238 to 912 s each on 16 vCPUs (AMD EPYC, Intel Xeon).", "HSE06 single point without a core hole, in VASP, from a semilocal warm-up, 3 runs (120 atoms): 916 to 1,713 s each on 16 vCPUs (AMD EPYC, Intel Xeon).", "HSE06 single point with a core hole, in VASP, from a semilocal warm-up, 6 runs (120 atoms): 984 to 2,239 s each on 16 vCPUs (AMD EPYC, Intel Xeon).", "PBEsol single points without a core hole and with each, in VASP, from a semilocal warm-up, 4 runs (120 atoms): 229 to 796 s each on 16 vCPUs (AMD EPYC, Intel Xeon).", "PBEsol single point without a core hole, in VASP, from a semilocal warm-up (120 atoms): 103 s on 16 vCPUs (AMD EPYC)."]}